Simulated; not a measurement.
{"formula": "Ti4PtC2", "space_group": "Cmcm", "property": "orbital make-up of the electronic states", "method": {"name": "r²SCAN, with Löwdin's projections of the states", "program": "our DFT code", "known_error": "In our tests on 61 crystals, our DFT code and VASP agreed within 0.05 eV on a centre and 1 point on a share nine times in ten, but another choice of orbitals often changes a share by 10 to 60% of itself, and typically moves a centre by 0.1 eV, or by 0.3 for an early metal's d and 0.7 for a metal's p."}, "notes": ["Our DFT code projects the states on free atoms' orbitals, made orthogonal by Löwdin's method, and our own script averages over energy, so counts and shares are approximate.", "A shell's centre is the mean energy of the middle 80% of its filled states, over all its element's atoms, and its marks are the means around their 10% and 90% points. Its count includes its share of the bonds, so a formally empty shell has one too.", "Energies are from the Fermi level, and states are counted down to −12 eV, or −17 for Ti 3d and C 2p. A shell may have gaps between its marks, so its centre is a mean and needn't be a level. Weight in a distant band can pull a mark far out, and the centre too.", "Densities of states are of both spins, and are converged to about 5%, except beside narrow peaks and in dips. Those at the Fermi level are averaged over about 0.1 eV, so beside a steep edge they take in its tail.", "The rest of the states lies in shells that aren't named, such as most elements' outer s, or in no orbital, as between the atoms. Most metals' empty p shells aren't projected on, so their neighbours' counts and shares take in part of that weight.", "These states are calculated without spin–orbit coupling, which would split Pt 5d."], "structure": {"cell": {"a": 3.114, "b": 10.512, "c": 11.174}, "sites": [["Ti", "4a", 0, 0, 0], ["Ti", "4c", 0, 0.4207, 0.25], ["Ti", "8f", 0, 0.2632, 0.6047], ["Pt", "4c", 0, 0.1087, 0.25], ["C", "8f", 0, 0.3654, 0.0587]], "relaxed_in": "r²SCAN", "starting_structure": "a calculated one from the Alexandria database"}, "values": {"filled_shells": {"Ti 3d": {"electrons_per_atom": 2.8, "centre_eV": -2.38, "lower_mark_eV": -6.2, "upper_mark_eV": -0.4}, "Pt 5d": {"electrons_per_atom": 8.8, "centre_eV": -4.29, "lower_mark_eV": -5.2, "upper_mark_eV": -2.8}, "C 2p": {"electrons_per_atom": 3.4, "centre_eV": -3.21, "lower_mark_eV": -5.0, "upper_mark_eV": -2.0}}, "states_at_the_fermi_level_per_eV_per_atom": 0.45, "mean_states_per_eV_per_atom_in_ranges_from_the_fermi_level": {"−1.5 to 0 eV": 0.57, "−0.3 to 0 eV": 0.42, "0 to 0.3 eV": 0.54, "0 to 1.5 eV": 0.59}, "shares_at_the_fermi_level_percent": {"Ti 3d": 76, "Pt 5d": 8, "C 2p": 5, "the rest": 11}, "states_at_the_fermi_level_per_eV_per_atom_of_its_element": {"Ti 3d": 0.6, "Pt 5d": 0.24, "C 2p": 0.078}}, "ground_state": {"method": "r²SCAN", "program": "our DFT code", "energy_above_hull_meV_per_atom": 54, "magnetic_order": "none"}, "notes_on_the_results": {"notes": ["Within 1.5 eV of the Fermi level the density of states, per eV and atom and averaged over about 0.1 eV, is highest (1.04) at −0.85 eV. It stays above half of that from −1.08 to −0.33 eV. Within 1.5 eV of the Fermi level it is lowest (0.17) at −1.40 eV."]}, "run_times": {"this_property": ["Our DFT code, r²SCAN single point with density of states (14 atoms, 576 k-points, 2,904-point k-mesh for the density of states): 56 s on 16 vCPUs (AMD EPYC)."]}}